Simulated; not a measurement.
{"formula": "KH2PO4", "space_group": "P-1", "property": "spin–orbit splittings at the band edges", "method": {"name": "r²SCAN with spin–orbit coupling", "program": "dft", "known_error": "In our tests on 11 semiconductors with no atom heavier than tellurium, r²SCAN's split-off energies were typically 5% under the measured ones (in Carrier and Wei, arXiv:cond-mat/0403409), while its gaps are usually too narrow, and its spin splittings have had only one test against measurement (Sakano et al., arXiv:1205.3005)."}, "notes": ["The bands, and so the gap, were made self-consistent with spin–orbit coupling, with no atom moved.", "The crystal has an inversion, which with time reversal keeps every level twofold, so no band's spins are split.", "Coordinates of k are in the reciprocal axes of the conventional cell.", "The remaining notes are on the crystal's structure and ground state.", "The gap in r²SCAN is typically 20 to 30% too narrow, by our tests."], "structure": {"cell": {"a": 7.127, "b": 7.342, "c": 7.441, "alpha": 88.03, "beta": 86.87, "gamma": 87.86}, "sites": [["K", "2i", 0.0704, 0.3204, 0.6922], ["K", "2i", 0.3576, 0.252, 0.2044], ["H", "1a", 0, 0, 0], ["H", "1h", 0.5, 0.5, 0.5], ["H", "2i", 0.2715, 0.6287, 0.0058], ["H", "2i", 0.2812, 0.9161, 0.5165], ["H", "2i", 0.3535, 0.066, 0.7987], ["P", "2i", 0.1153, 0.7762, 0.7939], ["P", "2i", 0.4263, 0.7464, 0.3036], ["O", "2i", 0.0072, 0.6909, 0.6539], ["O", "2i", 0.0108, 0.1545, 0.0449], ["O", "2i", 0.239, 0.9311, 0.7147], ["O", "2i", 0.2529, 0.6201, 0.8735], ["O", "2i", 0.3052, 0.6192, 0.2126], ["O", "2i", 0.3111, 0.9159, 0.3796], ["O", "2i", 0.4324, 0.1684, 0.8433], ["O", "2i", 0.4635, 0.3455, 0.5441]], "relaxed_in": "r²SCAN", "starting_structure": "a calculated one from the Materials Project"}, "values": {"r²SCAN_gap_without_the_coupling_eV": 5.99, "r²SCAN_gap_with_the_coupling_eV": 5.99, "valence_top_at": "near k = (0.17, −0.17, 0.33)", "conduction_bottom_at": "Γ", "valence_spin_splitting_meV": 0, "valence_spin_splitting_coefficient_α_eV_Å": 0, "conduction_spin_splitting_meV": 0, "conduction_spin_splitting_coefficient_α_eV_Å": 0}, "measured": ["Measured on KH2PO4 (I-42d): band gap 7.0 eV (298 K).", "Measured on KH2PO4 (tetragonal paraelectric, I-42d): band gap 7.6 eV.", "Measured on KH2PO4 (I-42d): optical gap 7.0 eV (approximate one-photon absorption edge)."], "ground_state": {"method": "r²SCAN", "program": "dft", "energy_above_hull_meV_per_atom": 7, "magnetic_order": "none"}, "notes_on_the_results": {"notes": ["Without the coupling, neither edge is a threefold level that lies clear of the other bands, so no split-off energy is given.", "The remaining notes are on the crystal's structure and ground state.", "The crystal lies 7 meV per atom above another structure of this formula, a measured one (COD 1008175) in space group Fdd2."]}, "run_times": {"this_property": ["r²SCAN+SOC single point with band energies (32 atoms, 36 k-points, with a search for the band edges over many further k-points): 27 s on 16 vCPUs (AMD EPYC)."]}}